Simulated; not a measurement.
{"formula": "Sr2Pd3O8", "space_group": "R-3m", "property": "effective masses", "method": {"name": "r²SCAN without spin–orbit coupling or phonons, as the bare bands' conductivity masses, averaged over each edge's carriers at 300 K", "program": "The DFT code and BoltzTraP2 26.3.1"}, "notes": ["A carrier's mass is the harmonic mean over directions.", "The distance to the next band is the least at one k-point, among the states within 0.1 eV of the edge.", "Coordinates of k are in the reciprocal axes of the conventional cell."], "caution": "Some of these results are doubtful; see the notes after them.", "values": {"electron_mass_mₑ": 2.2, "electron_masses_by_direction_mₑ": {"in the ab plane": 2.3, "along c": 1.9}, "electron_density_of_states_mass_mₑ": 7.9, "effective_density_of_conduction_states_at_300_K_per_cm3": 5.6e+20, "conduction_bottom_at": "near k = (0, 0.37, 0.07)", "distance_to_the_next_conduction_band_eV": 0.31, "hole_mass_mₑ": 2.7, "hole_masses_by_direction_mₑ": {"in the ab plane": 4.2, "along c": 1.6}, "hole_density_of_states_mass_mₑ": 2.9, "effective_density_of_valence_states_at_300_K_per_cm3": 1.2e+20, "valence_top_at": "Γ", "distance_to_the_next_valence_band_eV": 0.52}, "structure": {"cell": {"a": 6.221, "c": 16.266}, "sites": [["Sr", "6c", 0, 0, 0.3543], ["Pd", "9d", 0.5, 0, 0.5], ["O", "6c", 0, 0, 0.1065], ["O", "18h", 0.1481, 0.8519, 0.2323]], "relaxed_in": "r²SCAN", "starting_structure": "a calculated one, made by putting other elements into a structure from the Materials Project or the Crystallography Open Database and relaxing it with the learned potential PET-OMat"}, "ground_state": {"method": "r²SCAN", "program": "dft", "energy_above_hull_meV_per_atom": 20, "magnetic_order": "none"}, "notes_on_the_results": {"notes": ["The gap of these bands, 0.81 eV, is well under HSE06's with spin–orbit coupling, 2.35, so their edges may be other states than the real ones, or have other shapes.", "The remaining notes are on the crystal's structure and ground state.", "The crystal lies 20 meV per atom above another structure of this formula, one from Alexandria in space group C2/m.", "In our tests on compounds of Rh, Ir, Pd, Pt or Au with oxygen or a halogen, so narrow a gap in r²SCAN was typically 45 to 65% narrower than HSE06's, which may itself be too wide."], "on_the_method": {"known_error": "These bands' gap is far from HSE06's, which our tests don't cover, and a light band's mass can then be off by a factor of two or more."}}, "run_times": {"this_property": ["r²SCAN single point with band energies, 2 runs (13 atoms, 5×5×5 k-mesh): 8 s (bands at 1 k-point) and 10 s (bands at 44 k-points) on 4 vCPUs (AMD EPYC).", "r²SCAN single point with band energies, 4 runs (13 atoms, 5×5×5 k-mesh): from 8 s (bands at 261 k-points) to 13 s (bands at 320 k-points) on 16 vCPUs (AMD EPYC), summing to 41 s.", "BoltzTraP2, band interpolation and Boltzmann transport (13 atoms, 5 bands, 512 irreducible k-points): 6 s on 4 vCPUs (AMD EPYC).", "Together these used 13 vCPU-minutes."]}}